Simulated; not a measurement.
{"material": "amorphous B₀.₉Zn₀.₁O₁.₄₅ on Si", "family": "amorphous insulators on silicon, germanium and other cubic channels", "design": {"channel": "Si", "host": "B", "guest": "Zn", "share": 0.1, "nitrogen": 0}, "what": "one cell of amorphous B₀.₉Zn₀.₁O₁.₄₅", "formula": "Zn5B48O77", "method": "Quenched from the melt with the learned potential PET-MAD, which also gave the vibrations, and relaxed with its cell in r²SCAN (our DFT code). The gap with vibrations is from one snapshot, so its difference from the gap at rest is noisy. A gap is at Γ. It passes over one filled level for every 20 anions, and up to as many empty ones that are spread over fewer than ten atoms. The optical permittivity is from r²SCAN in VASP.", "check_against_measurements": {"summary": "This method failed its check, against internal photoemission from one group on 12 channels and photoemission from seven groups on silicon. Between channels, a change in the insulator's conduction edge over the channel's valence edge was 0.68 eV off (root mean square), where 0.5 was allowed and predicting no change gives 0.70. A change of insulator was 0.69 eV off for electrons, against 0.64, and 0.87 for holes, against 0.92. Without silica, both were about twice as far off as predicting no change. Against internal photoemission, the conduction edges of insulators other than silica lay 0.5 eV too low on silicon, on average, and 0.5 eV too high on germanium. Barriers for holes were 0.7 eV too high on average, and Al₂O₃'s and HfO₂'s on silicon 0.9 to 2.3 eV too high. Nine of the alloy channels weren't compared, SiGe among them. The channel's gap, which the barrier for electrons subtracts, is unchecked, as are the density, the permittivity and the bonds.", "properties": {}}, "caveats": ["By our own rule, a cell is partly crystallised if its cations' strongest Bragg peak is over half a perfect crystal's. Glassy ones have 0.15 to 0.4 of it, and some lie between.", "The hybrid's gaps of these glasses can miss those of real films by about 2 eV either way. Silica's is 9.9 eV against a measured 8.9 (Afanas'ev and Stesmans, 2000)."], "quench_ps": 14.7, "partly_crystallised": false, "density_g_cm3": 2.003, "optical_permittivity_zz": 2.164, "gap_ev": {"r2scan": 5.22, "hse06": 6.473, "dielectric_dependent_pbe0": 9.463, "dielectric_dependent_pbe0_with_vibrations": 9.282}, "cations": {"B": {"anions_around": 3.021, "median_bond_angstrom": 1.368}, "Zn": {"anions_around": 4.2, "median_bond_angstrom": 2.001}}, "largest_force_left_ev_angstrom": 0.561, "structure_from_learned_potential": {"lattice_angstrom": [[12.088, 0.0, 0.0], [0.0, 12.088, 0.0], [0.0, 0.0, 12.088]], "sites_fractional": [["O", 0.0035, 0.1603, 0.8447], ["O", 0.1329, 0.2469, 0.3084], ["O", 0.3666, 0.7009, 0.9068], ["O", 0.2359, 0.8393, 0.9574], ["B", 0.1258, 0.7161, 0.5475], ["O", 0.8906, 0.1284, 0.5241], ["O", 0.2148, 0.6816, 0.2979], ["O", 0.0752, 0.761, 0.1813], ["O", 0.5103, 0.8954, 0.3249], ["B", 0.3441, 0.5788, 0.6698], ["Zn", 0.8742, 0.8973, 0.9868], ["B", 0.0497, 0.3182, 0.3384], ["Zn", 0.8276, 0.8753, 0.206], ["B", 0.3166, 0.6624, 0.3447], ["B", 0.1571, 0.7899, 0.8915], ["B", 0.5857, 0.5087, 0.0472], ["O", 0.3278, 0.4995, 0.5924], ["O", 0.145, 0.8666, 0.3267], ["B", 0.2936, 0.4992, 0.4845], ["B", 0.6584, 0.9056, 0.0422], ["O", 0.6352, 0.7975, 0.0637], ["O", 0.5893, 0.972, 0.9791], ["O", 0.3127, 0.2279, 0.2438], ["O", 0.9856, 0.0146, 0.051], ["B", 0.4999, 0.2616, 0.6313], ["B", 0.1472, 0.7658, 0.2641], ["O", 0.9834, 0.3728, 0.2677], ["Zn", 0.7753, 0.4273, 0.6316], ["O", 0.6128, 0.3005, 0.8806], ["O", 0.9484, 0.9878, 0.2499], ["O", 0.583, 0.8938, 0.5095], ["B", 0.9703, 0.1517, 0.7371], ["O", 0.8992, 0.5528, 0.9485], ["O", 0.7056, 0.4349, 0.7717], ["B", 0.9806, 0.5782, 0.5849], ["B", 0.1824, 0.0709, 0.4831], ["O", 0.7519, 0.2645, 0.5689], ["B", 0.4137, 0.842, 0.3078], ["O", 0.7277, 0.2511, 0.0303], ["O", 0.2342, 0.743, 0.5386], ["B", 0.9903, 0.8533, 0.5969], ["B", 0.6084, 0.2149, 0.3012], ["O", 0.2482, 0.0191, 0.4055], ["O", 0.744, 0.5159, 0.5134], ["O", 0.5068, 0.9434, 0.6798], ["O", 0.3439, 0.052, 0.6905], ["B", 0.4878, 0.9451, 0.9402], ["O", 0.1245, 0.0474, 0.1558], ["B", 0.6444, 0.6956, 0.0137], ["O", 0.9034, 0.4215, 0.0933], ["O", 0.1847, 0.6961, 0.8322], ["O", 0.2336, 0.1417, 0.5563], ["B", 0.8463, 0.2009, 0.5938], ["O", 0.4399, 0.0024, 0.8537], ["B", 0.343, 0.8024, 0.9534], ["O", 0.1691, 0.2631, 0.8586], ["O", 0.8871, 0.2214, 0.6986], ["B", 0.4945, 0.8957, 0.5787], ["O", 0.0421, 0.34, 0.4507], ["O", 0.6136, 0.6093, 0.0854], ["B", 0.1257, 0.3677, 0.875], ["B", 0.0961, 0.0534, 0.0438], ["O", 0.8387, 0.2674, 0.1951], ["O", 0.9314, 0.9396, 0.5535], ["O", 0.0178, 0.0766, 0.6703], ["O", 0.394, 0.8512, 0.5462], ["O", 0.8768, 0.7995, 0.3443], ["B", 0.0131, 0.0131, 0.1673], ["B", 0.1081, 0.1716, 0.8845], ["O", 0.4953, 0.2167, 0.3121], ["O", 0.0904, 0.613, 0.5784], ["B", 0.5945, 0.8804, 0.3977], ["B", 0.2385, 0.933, 0.3348], ["O", 0.4767, 0.4811, 0.0377], ["O", 0.1271, 0.377, 0.6225], ["O", 0.6782, 0.2224, 0.391], ["B", 0.4199, 0.2612, 0.2399], ["B", 0.4095, 0.4173, 0.0995], ["O", 0.9016, 0.7753, 0.0942], ["B", 0.3246, 0.1418, 0.6246], ["B", 0.4308, 0.0004, 0.7427], ["B", 0.6682, 0.327, 0.9757], ["O", 0.9002, 0.6368, 0.537], ["O", 0.5605, 0.2171, 0.5457], ["O", 0.6524, 0.2033, 0.1988], ["O", 0.0566, 0.8371, 0.8874], ["Zn", 0.7595, 0.5466, 0.8867], ["O", 0.3887, 0.6818, 0.6436], ["O", 0.3254, 0.9014, 0.2699], ["O", 0.8773, 0.8902, 0.8342], ["B", 0.9856, 0.7091, 0.1275], ["B", 0.1309, 0.377, 0.5088], ["O", 0.6778, 0.6768, 0.9107], ["B", 0.7426, 0.2416, 0.1426], ["B", 0.776, 0.7856, 0.39], ["O", 0.427, 0.865, 0.9919], ["O", 0.3904, 0.2343, 0.6354], ["O", 0.7382, 0.7004, 0.452], ["B", 0.9295, 0.526, 0.0498], ["O", 0.3362, 0.5714, 0.4087], ["B", 0.6218, 0.3586, 0.7842], ["O", 0.052, 0.7976, 0.5177], ["O", 0.2181, 0.4219, 0.4512], ["O", 0.698, 0.8641, 0.3553], ["O", 0.9897, 0.5973, 0.1184], ["O", 0.1665, 0.2945, 0.1223], ["O", 0.0056, 0.8188, 0.701], ["O", 0.4058, 0.7308, 0.3298], ["O", 0.7532, 0.9508, 0.0847], ["B", 0.3398, 0.758, 0.5773], ["B", 0.2058, 0.256, 0.2227], ["B", 0.9742, 0.8506, 0.8068], ["O", 0.3147, 0.5613, 0.7768], ["B", 0.9781, 0.0549, 0.5611], ["O", 0.5484, 0.3373, 0.6998], ["O", 0.6678, 0.4364, 0.0134], ["O", 0.299, 0.4359, 0.0895], ["O", 0.0582, 0.4192, 0.8008], ["O", 0.1468, 0.4198, 0.972], ["O", 0.1516, 0.0987, 0.9602], ["O", 0.0711, 0.0508, 0.4797], ["O", 0.9598, 0.4821, 0.6445], ["B", 0.2055, 0.3809, 0.0613], ["B", 0.289, 0.6516, 0.8414], ["O", 0.4575, 0.3421, 0.1694], ["Zn", 0.9906, 0.9131, 0.3888], ["B", 0.6615, 0.235, 0.5004], ["B", 0.7923, 0.6129, 0.5007], ["B", 0.9106, 0.3556, 0.1822], ["B", 0.051, 0.4228, 0.6902]]}, "structure_after_r2scan": {"lattice_angstrom": [[12.32, -0.147, -0.817], [-0.147, 11.629, 0.08], [-0.817, 0.08, 12.078]], "sites_fractional": [["O", 0.0051, 0.2232, 0.823], ["O", 0.1444, 0.2417, 0.3108], ["O", 0.3707, 0.7175, 0.9396], ["O", 0.2244, 0.8281, 0.989], ["B", 0.151, 0.7544, 0.5603], ["O", 0.8703, 0.1334, 0.5072], ["O", 0.1864, 0.6593, 0.3274], ["O", 0.0554, 0.752, 0.1928], ["O", 0.5206, 0.8403, 0.3383], ["B", 0.3401, 0.5746, 0.71], ["Zn", 0.8351, 0.8318, 0.9584], ["B", 0.0515, 0.2992, 0.3253], ["Zn", 0.8378, 0.8794, 0.1863], ["B", 0.2943, 0.6479, 0.3696], ["B", 0.1508, 0.7634, 0.9177], ["B", 0.5998, 0.4916, 0.0611], ["O", 0.3113, 0.4902, 0.6344], ["O", 0.152, 0.8618, 0.3302], ["B", 0.2791, 0.4979, 0.5221], ["B", 0.6471, 0.9073, 0.0284], ["O", 0.6108, 0.8025, 0.0658], ["O", 0.5774, 0.9781, 0.9624], ["O", 0.3071, 0.1766, 0.2623], ["O", 0.9779, 0.9828, 0.0188], ["B", 0.4991, 0.2808, 0.5788], ["B", 0.1339, 0.7533, 0.2794], ["O", 0.9799, 0.3305, 0.2374], ["Zn", 0.7884, 0.4362, 0.6265], ["O", 0.6143, 0.3037, 0.8323], ["O", 0.9639, 0.9937, 0.2212], ["O", 0.5873, 0.9352, 0.5114], ["B", 0.9707, 0.2001, 0.7143], ["O", 0.8908, 0.5393, 0.9387], ["O", 0.7076, 0.4576, 0.7491], ["B", 0.0091, 0.6115, 0.5915], ["B", 0.1617, 0.0882, 0.4855], ["O", 0.7328, 0.2728, 0.5336], ["B", 0.4122, 0.8197, 0.3394], ["O", 0.682, 0.2466, 0.0136], ["O", 0.257, 0.7831, 0.5489], ["B", 0.0035, 0.87, 0.6108], ["B", 0.5965, 0.1544, 0.2704], ["O", 0.2284, 0.0224, 0.432], ["O", 0.7759, 0.5361, 0.509], ["O", 0.5105, 0.9627, 0.677], ["O", 0.35, 0.0716, 0.6613], ["B", 0.4687, 0.9579, 0.9343], ["O", 0.1176, 0.0619, 0.1193], ["B", 0.6358, 0.7006, 0.0191], ["O", 0.8645, 0.4078, 0.0841], ["O", 0.1883, 0.6748, 0.8602], ["O", 0.2138, 0.1733, 0.551], ["B", 0.8322, 0.2185, 0.561], ["O", 0.416, 0.9944, 0.8336], ["B", 0.3338, 0.8179, 0.9807], ["O", 0.1883, 0.2677, 0.8898], ["O", 0.8845, 0.2657, 0.6605], ["B", 0.5134, 0.9041, 0.5805], ["O", 0.036, 0.3232, 0.4339], ["O", 0.6012, 0.6049, 0.0773], ["B", 0.1647, 0.3845, 0.8908], ["B", 0.0781, 0.0388, 0.0067], ["O", 0.805, 0.2488, 0.1857], ["O", 0.9314, 0.9509, 0.5722], ["O", 0.0159, 0.1177, 0.6605], ["O", 0.4446, 0.8117, 0.554], ["O", 0.8715, 0.8369, 0.3425], ["B", 0.0153, 0.0099, 0.1341], ["B", 0.1057, 0.1876, 0.8737], ["O", 0.4906, 0.1165, 0.2782], ["O", 0.1183, 0.6458, 0.5872], ["B", 0.6003, 0.8931, 0.4083], ["B", 0.243, 0.9292, 0.3712], ["O", 0.5609, 0.4169, 0.1361], ["O", 0.1077, 0.3658, 0.6234], ["O", 0.6643, 0.1944, 0.3608], ["B", 0.4146, 0.1998, 0.2614], ["B", 0.4601, 0.3821, 0.1574], ["O", 0.8776, 0.7454, 0.0993], ["B", 0.3215, 0.1662, 0.5991], ["B", 0.4291, 0.011, 0.7252], ["B", 0.6472, 0.3296, 0.9416], ["O", 0.9283, 0.6712, 0.5333], ["O", 0.5409, 0.2342, 0.4901], ["O", 0.6305, 0.1536, 0.1685], ["O", 0.0443, 0.7905, 0.905], ["Zn", 0.7456, 0.5613, 0.88], ["O", 0.3803, 0.6805, 0.6817], ["O", 0.3452, 0.9097, 0.3486], ["O", 0.8668, 0.8296, 0.8131], ["B", 0.9697, 0.6871, 0.1343], ["B", 0.1164, 0.3671, 0.5112], ["O", 0.6897, 0.6994, 0.9294], ["B", 0.7083, 0.2195, 0.1241], ["B", 0.7797, 0.8257, 0.394], ["O", 0.4052, 0.9063, 0.0063], ["O", 0.3927, 0.2561, 0.5896], ["O", 0.7551, 0.7312, 0.455], ["B", 0.9133, 0.5077, 0.0444], ["O", 0.3273, 0.5772, 0.4582], ["B", 0.6265, 0.3747, 0.7435], ["O", 0.0787, 0.8425, 0.5376], ["O", 0.2012, 0.4252, 0.4706], ["O", 0.7011, 0.9078, 0.3731], ["O", 0.9823, 0.5728, 0.1222], ["O", 0.2113, 0.3285, 0.1538], ["O", 0.0213, 0.817, 0.7115], ["O", 0.374, 0.7089, 0.3256], ["O", 0.7551, 0.9376, 0.0507], ["B", 0.3608, 0.7549, 0.5953], ["B", 0.2208, 0.2494, 0.2394], ["B", 0.9716, 0.8137, 0.8091], ["O", 0.3294, 0.5559, 0.8193], ["B", 0.9648, 0.0702, 0.557], ["O", 0.5603, 0.3582, 0.645], ["O", 0.6398, 0.4453, 0.97], ["O", 0.3707, 0.4174, 0.0865], ["O", 0.107, 0.4424, 0.8054], ["O", 0.1985, 0.4397, 0.9877], ["O", 0.1207, 0.0777, 0.9161], ["O", 0.0505, 0.0676, 0.4733], ["O", 0.9903, 0.5159, 0.6534], ["B", 0.2611, 0.3912, 0.0787], ["B", 0.2967, 0.6479, 0.8762], ["O", 0.4538, 0.311, 0.2463], ["Zn", 0.0032, 0.9334, 0.3769], ["B", 0.6435, 0.2332, 0.4602], ["B", 0.8177, 0.6411, 0.5], ["B", 0.8835, 0.3315, 0.169], ["B", 0.0722, 0.4398, 0.6953]]}, "run_times": ["r²SCAN and HSE06 on the channel's crystal in our DFT code (8 atoms): 26 s on 16 vCPUs (Intel Xeon).", "melt, quench and vibrations of the glass with PET-MAD, 6 runs (130 atoms): 3,396 to 3,554 s each on 4 vCPUs (AMD EPYC).", "r²SCAN relaxation of the glass in our DFT code, 6 runs (130 atoms): 286 to 789 s each on 16 vCPUs (AMD EPYC).", "levels of the glass in our DFT code, once with HSE06 and twice with dielectric-dependent PBE0, 6 runs (130 atoms): 367 to 779 s each on 16 vCPUs (AMD EPYC, Intel Xeon).", "melt and quench of the insulator on the channel with PET-MAD, 10 runs (251 atoms): 706 to 3,174 s each on 16 vCPUs (AMD EPYC, Intel Xeon).", "r²SCAN relaxation of the stack in our DFT code, 10 runs (251 atoms): 131 to 275 s each on 16 vCPUs (AMD EPYC, Intel Xeon)."]}